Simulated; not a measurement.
{"formula": "SmGa", "space_group": "Cmcm", "property": "optical response and colour of a metal", "method": {"name": "r²SCAN", "program": "our DFT code", "known_error": "In our tests on 21 metals, its reflectance near 633 nm missed the measured one by 4 percentage points in the median, but by 19 to 28 in copper, TiN and AuAl₂, and in an earlier test by 38 in VN."}, "notes": ["The spectrum is that of independent particles, without local fields or spin–orbit coupling. The free electrons' damping isn't calculated, but taken as 0.1 eV. The transitions between bands are smeared by 0.1 eV, and their lifetimes, which would smooth peaks and dips, are left out.", "A reflectance is a flat surface's at normal incidence, and the colour is that of its mirror reflection in daylight. They and ε are means over polarisations. The film is free-standing and has that mean ε, and the sunlight is AM1.5G. The sphere is far smaller than the wavelength, and a value for a range is a mean over photon energy.", "These are the figures of the magnetic order that is given, and can change much with that order. The plasma energy and colour can be far off if the moments are false. The 4f electrons of Sm are held in the core, so every transition from or to them is missing.", "The lowest plasmon is taken as the first energy at which ε₁ rises through zero with an ε₂ under 2, or under 5 if that zero is sharp. The strongest peak of energy loss can lie far higher. Over 8 eV ε₁ often grazes zero, so the plasmon can be many eV wide, and another zero could have counted. Its energy hasn't been tested against measurement.", "The remaining notes are on the crystal's structure and ground state.", "Sm is calculated as trivalent, with its 4f electrons held in the core, so their moment and levels are left out. Its PAW file is pslibrary's, regenerated with an added f projector that was set by agreement with VASP."], "caution": "The crystal's structure or ground state is in some doubt; see the notes after the results.", "structure": {"cell": {"a": 4.412, "b": 11.103, "c": 4.135}, "sites": [["Sm", "4c", 0, 0.1397, 0.25], ["Ga", "4c", 0, 0.4283, 0.25]], "relaxed_in": "r²SCAN", "starting_structure": "a calculated one from the Materials Project"}, "values": {"unscreened_plasma_energy_of_free_electrons_eV": 3.0, "least_unscreened_plasma_energy_over_polarisations_eV": 2.51, "polarisation_of_plasmon_and_onset": "along c", "lowest_plasmon_eV": 13.15, "interband_onset_eV": null, "reflectance_percent": {"450 nm": 42, "550 nm": 43, "633 nm": 43, "650 nm": 43}, "permittivity_at_633_nm": {"ε1": 3.0, "ε2": 14}, "interband_ε2": {"0.5 eV": 27, "0.75 eV": 27, "1 eV": 24, "1.25 eV": 18, "1.5 eV": 17, "2 eV": 14, "3 eV": 11, "5 eV": 12}, "colour_CIELAB": {"L*": 71, "a*": 1, "b*": 1, "C*": 2}, "sunlight_absorbed_by_an_opaque_piece_percent": 52, "daylight_through_a_10_nm_film_percent": 35, "width_of_hyperbolic_range_eV": 0.0, "absorption_of_a_small_sphere_in_water_um2_per_um3": {"400 to 700 nm": 17, "700 to 1350 nm": 7.3}, "mean_interband_ε2_from_800_to_2500_nm": 23}, "ground_state": {"method": "r²SCAN", "program": "our DFT code", "energy_above_hull_meV_per_atom": 0, "magnetic_order_without_4f_moments": "ferromagnetic"}, "notes_on_the_results": {"notes": ["The free electrons' plasma energy is 3.00 eV (2.8 along a, 2.5 along b and 3.6 along c). The plasmon is given for light polarised along c, where the crystal conducts best. That polarisation's ε₁ first rises through zero at 1.78 eV, but with an ε₂ of 9.4 that is too damped to count as a plasmon. The lowest zero that is sharp, or has little loss, is the plasmon at 13.15 eV.", "Up to 8 eV, the mean ε₂ of the transitions between bands has a local peak of 12 at 4.9 eV. For light polarised along c, the ε₂ of the transitions between bands is already over 1 at 0.3 eV, the lowest energy that is looked at, so no onset is given. A clear window, in which it stays under 1 just above the plasmon, is looked for only where the plasmon lies under 5 eV.", "At 633 nm, by axis, ε is 4.8 + 13i along a, 1.6 + 21i along b and 2.6 + 9.0i along c. Depending on the polarisation, it reflects 41% along a, 53% along b and 36% along c, a contrast of 17 points.", "The absorption of a small sphere of it in water has no strong, clear peak between 0.5 and 5 eV, but rises to 43 μm² per μm³ by 5 eV. The sphere's plasmon needs ε₁ near −3.5 and a small ε₂.", "From 0.47 eV to 1.78 eV, ε₁ is negative for one polarisation and positive for another, and that is the widest of several such stretches. But to count as hyperbolic it has to be larger in size than ε₂ in both, and no such range is 0.05 eV wide. Within that stretch it comes nearest at 1.14 eV, where ε is 3.5 + 20i along a, 10 + 23i along b and −11 + 24i along c.", "The remaining notes are on the crystal's structure and ground state.", "DFT often gives a metal weak moments, outside its 4f shells, that the real one lacks, so this one's may not be real."]}, "run_times": {"this_property": ["Our DFT code, r²SCAN single point with independent-particle optics (4 atoms, 2,048 k-points, 39 empty bands, spin-polarised): 2.9 min on 16 vCPUs (AMD EPYC)."]}}